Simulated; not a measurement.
{"formula": "Ca3Au8Sb", "space_group": "R3m", "property": "orbital make-up of the electronic states", "method": {"name": "r²SCAN, with Löwdin's projections of the states", "program": "our DFT code", "known_error": "In our tests on 61 crystals, our DFT code and VASP agreed within 0.05 eV on a centre and 1 point on a share nine times in ten, but another choice of orbitals often changes a share by 10 to 60% of itself, and typically moves a centre by 0.1 eV, or by 0.3 for an early metal's d and 0.7 for a metal's p."}, "notes": ["Our DFT code projects the states on free atoms' orbitals, made orthogonal by Löwdin's method, and our own script averages over energy, so counts and shares are approximate.", "A shell's centre is the mean energy of the middle 80% of its filled states, over all its element's atoms, and its marks are the means around their 10% and 90% points. Its count includes its share of the bonds, so a formally empty shell has one too.", "Energies are from the Fermi level, and states are counted down to −12 eV, or −17 for Sb 5s and Sb 5p. A shell may have gaps between its marks, so its centre is a mean and needn't be a level. Weight in a distant band can pull a mark far out, and the centre too.", "Densities of states are of both spins, and are converged to about 5%, except beside narrow peaks and in dips. Those at the Fermi level are averaged over about 0.1 eV, so beside a steep edge they take in its tail.", "The empty d shell of Ca is projected on for the shares, and not for the counts.", "The d shell of Ca is wide enough to take in part of the neighbours' states, so its weight at the Fermi level can be too high.", "These states are calculated without spin–orbit coupling, which would split Au 5d and Sb 5p."], "caution": "Some of these results are doubtful; see the notes after them.", "values": {"filled_shells": {"Au 5d": {"electrons_per_atom": 9.8, "centre_eV": -4.73, "lower_mark_eV": -6.3, "upper_mark_eV": -3.0}, "Sb 5s": {"electrons_per_atom": 1.9, "centre_eV": -9.0, "lower_mark_eV": -10.2, "upper_mark_eV": -3.5}, "Sb 5p": {"electrons_per_atom": 4.1, "centre_eV": -2.58, "lower_mark_eV": -6.0, "upper_mark_eV": -0.5}}, "states_at_the_fermi_level_per_eV_per_atom": 0.33, "mean_states_per_eV_per_atom_in_ranges_from_the_fermi_level": {"−1.5 to 0 eV": 0.37, "−0.3 to 0 eV": 0.32, "0 to 0.3 eV": 0.29, "0 to 1.5 eV": 0.4}, "shares_at_the_fermi_level_percent": {"Ca 3d": 18, "Au 5d": 16, "Sb 5p": 13, "Sb 5s": 1, "the rest": 52}, "states_at_the_fermi_level_per_eV_per_atom_of_its_element": {"Ca 3d": 0.24, "Au 5d": 0.077, "Sb 5s": 0.046, "Sb 5p": 0.52}}, "structure": {"cell": {"a": 5.6, "c": 27.998}, "sites": [["Ca", "3a", 0, 0, 0], ["Ca", "3a", 0, 0, 0.1297], ["Ca", "3a", 0, 0, 0.5161], ["Au", "3a", 0, 0, 0.32], ["Au", "3a", 0, 0, 0.8192], ["Au", "9b", 0.1648, 0.8352, 0.4057], ["Au", "9b", 0.1687, 0.8313, 0.9], ["Sb", "3a", 0, 0, 0.6364]], "relaxed_in": "r²SCAN", "starting_structure": "a calculated one from the Alexandria database"}, "ground_state": {"method": "r²SCAN", "program": "our DFT code", "energy_above_hull_meV_per_atom": 104, "magnetic_order": "none"}, "notes_on_the_results": {"notes": ["Within 1.5 eV of the Fermi level the density of states, per eV and atom and averaged over about 0.1 eV, is highest (0.62) at −1.35 eV. Within 1.5 eV of the Fermi level it is lowest (0.19) at −0.75 eV.", "The rest of the states lies in shells that aren't named, such as most elements' outer s, or in no orbital, as between the atoms. At the Fermi level it is so large that the named shells are a poor description. Most metals' empty p shells aren't projected on, so their neighbours' counts and shares take in part of that weight."]}, "run_times": {"this_property": ["Our DFT code, r²SCAN single point with density of states, 2 runs (12 atoms, 8×8×8 k-mesh, 14×14×14 k-mesh for the density of states): 1.8 to 2.6 min each on 16 vCPUs (Intel Xeon).", "Of these, the runs added for the analysis of the shells (methods run: r²SCAN) used 42 vCPU-minutes.", "Of these, the runs added for the analysis of the Fermi level (methods run: r²SCAN) used 29 vCPU-minutes.", "A calculation may also rest on runs that weren't added for it."]}}